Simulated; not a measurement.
{"formula": "YSF", "space_group": "P4/nmm", "property": "Seebeck coefficient against doping and temperature", "of": {"carriers": "electrons"}, "method": {"name": "Boltzmann equation at a constant relaxation time, on HSE06's bands with spin–orbit coupling, as our own script fitted them to its levels and r²SCAN's", "program": "The DFT code and BoltzTraP2 26.3.1"}, "notes": ["BoltzTraP2 interpolated the bands from 131 k-points that symmetry leaves distinct, and misses further points near the edges by about 3 meV.", "Each mass is that of one parabolic band with as many electrons and the same conductivity or Seebeck coefficient.", "The values without an axis are for grains of all orientations side by side.", "While one sign of carrier conducts, the coefficient depends on how the relaxation time changes with energy, and not on its length. The second set of values has scattering in proportion to the density of states, which in doped crystals missed measurements by more, nearly always falling short, and sometimes had the wrong sign.", "The highest power factor is sought among the dopings of 10¹⁷ to 10²¹ per cm³ that give the coefficient the carriers' own sign, and leave the Fermi level within 0.5 eV of the gap.", "Doping only moves the Fermi level in the static crystal's bands, which is crude at 10²¹ per cm³. Phonon drag and polarons are left out, and whether the crystal can be so doped or so heated isn't calculated.", "The remaining notes are on the crystal's structure and ground state.", "The gap in r²SCAN is typically 20 to 30% too narrow, by our tests."], "caution": "Some of these results are doubtful; see the notes after them.", "structure": {"origin_choice": 2, "cell": {"a": 3.777, "c": 6.822}, "sites": [["Y", "2c", 0.25, 0.25, 0.227], ["S", "2c", 0.25, 0.25, 0.6457], ["F", "2a", 0.75, 0.25, 0]], "relaxed_in": "r²SCAN", "starting_structure": "a calculated one from the Materials Project"}, "values": {"net_doping_per_cm3": [1e+18, 1e+19, 1e+20, 1e+21], "seebeck_coefficient_microvolt_per_K": {"300 K": [-385, -196, -59, null], "600 K": [-475, -280, -110, null], "900 K": [-528, -331, -150, null]}, "seebeck_coefficient_with_scattering_by_density_of_states_microvolt_per_K": {"300 K": [-337, -155, -39, null], "600 K": [-428, -235, -77, null], "900 K": [-480, -284, -110, null]}, "seebeck_coefficient_by_axis_microvolt_per_K": {"a": {"300 K": [-385, -196, -59, null], "600 K": [-475, -280, -110, null], "900 K": [-528, -331, -150, null]}, "c": {"300 K": [-385, -196, -60, null], "600 K": [-475, -280, -110, null], "900 K": [-527, -330, -148, null]}}, "conductivity_over_relaxation_time_1e18_per_ohm_m_s": {"300 K": [0.073, 0.73, 7.1, null], "600 K": [0.072, 0.71, 7.0, null], "900 K": [0.07, 0.7, 6.9, null]}, "conductivity_over_relaxation_time_by_axis_1e18_per_ohm_m_s": {"a": {"300 K": [0.094, 0.94, 9.1, null], "600 K": [0.092, 0.92, 9.0, null], "900 K": [0.091, 0.91, 8.9, null]}, "c": {"300 K": [0.031, 0.31, 3.0, null], "600 K": [0.03, 0.3, 2.9, null], "900 K": [0.03, 0.3, 2.9, null]}}, "fermi_level_above_the_conduction_band_bottom_eV": {"300 K": [-0.05, 0.02, 0.18, null], "600 K": [-0.15, -0.03, 0.16, null], "900 K": [-0.28, -0.1, 0.14, null]}, "conductivity_mass_in_electron_masses": {"300 K": [0.39, 0.39, 0.4, null], "600 K": [0.39, 0.39, 0.4, null], "900 K": [0.4, 0.4, 0.41, null]}, "seebeck_mass_in_electron_masses": {"300 K": [0.43, 0.43, 0.43, null], "600 K": [0.43, 0.43, 0.44, null], "900 K": [0.43, 0.43, 0.44, null]}, "highest_power_factor_over_relaxation_time_1e10_W_per_m_K2_s": {"300 K": 3.1, "600 K": 8.6, "900 K": 16}, "doping_at_that_power_factor_per_cm3": {"300 K": 3e+19, "600 K": 7e+19, "900 K": 1e+20}, "seebeck_coefficient_at_that_power_factor_microvolt_per_K": {"300 K": -130, "600 K": -132, "900 K": -134}, "gap_of_these_bands_eV": 2.23}, "ground_state": {"method": "r²SCAN", "program": "dft", "energy_above_hull_meV_per_atom": 0, "magnetic_order": "none"}, "notes_on_the_results": {"notes": ["The bands are r²SCAN's, corrected by a fit to HSE06's own levels at 60 k-points. Near the edges the fit misses a point that is left out of it by about 3 meV, on average.", "The bands have a gap of 2.23 eV, against a gap of 1.73 eV in r²SCAN with spin–orbit coupling.", "Within 0.3 eV of their bottom, the conduction bands have minima at Γ (one valley).", "A null Seebeck coefficient at one doping is where the Fermi level would lie over 0.5 eV beyond the gap, which wasn't calculated.", "The remaining notes are on the crystal's structure and ground state.", "Only estimates put some other structures of this formula higher, so one may still be lower. They rest partly on a stored DFT result in the DFT code's r²SCAN, and partly on a structure that a learned potential relaxed, and DFT didn't."], "on_the_method": {"known_error": "In our only tests with gaps over 1 eV in r²SCAN, on three oxides and TiCoSb, whose gaps reach 2.2 eV, it fell short of all 14 measured coefficients, typically by a third."}}, "run_times": {"this_property": ["r²SCAN+SOC single point with band energies, 5 runs (6 atoms, 100 k-points): from 9 s (bands at 11 k-points) to 15 s (bands at 50 k-points) on 4 vCPUs (AMD EPYC), summing to 58 s.", "r²SCAN+SOC single point with band energies (6 atoms, 100 k-points, bands at 62 k-points): 9 s on 16 vCPUs (AMD EPYC).", "Gaussian-process model of a hybrid's correction to the bands, 3 runs: 1 s each on 4 vCPUs, summing to 3 s.", "HSE06+SOC single point with band energies, 2 runs (6 atoms, 75 k-points, light settings): 45 s (bands at 20 k-points) and 46 s (bands at 28 k-points) on 16 vCPUs (AMD EPYC).", "BoltzTraP2, band interpolation and Boltzmann transport (6 atoms, 5 bands, 131 irreducible k-points): 4 s on 4 vCPUs (Intel Xeon).", "BoltzTraP2, band interpolation and search for valleys (6 atoms, 5 bands, 131 irreducible k-points): 2 s on 4 vCPUs (Intel Xeon).", "Together these used 31 vCPU-minutes."]}}